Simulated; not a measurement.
{"formula": "RbCdSb", "space_group": "P4/nmm", "property": "relaxed structure and formation energy", "method": {"name": "r²SCAN+rVV10", "program": "dft"}, "notes": ["A learned potential took the relaxation's first steps, and DFT finished it. No distortion of lower symmetry was looked for, except any that an order of spins or orbitals brings, so the crystal may be unstable against one.", "The values with spin–orbit coupling rest on a further run, with no atom moved. All the others leave it out.", "The hull is built from a list of measured and predicted phases of these elements, in the same method. Most of those were relaxed by a learned potential and then loosely by DFT, which in a few left the potential's cell as it was.", "The formation energy is relative to bcc Rb, hcp Cd and rhombohedral Sb."], "caution": "Some of these results are doubtful; see the notes after them.", "structure": {"origin_choice": 2, "cell": {"a": 4.869, "c": 8.491}, "sites": [["Rb", "2c", 0.25, 0.25, 0.3449], ["Cd", "2a", 0.75, 0.25, 0], ["Sb", "2c", 0.25, 0.25, 0.7999]], "relaxed_in": "r²SCAN+rVV10", "before_relaxation": {"source": "a calculated one from the Open Quantum Materials Database", "space_group": "P4/nmm", "origin_choice": 2, "cell": {"a": 4.932, "c": 8.634}, "sites": [["Rb", "2c", 0.25, 0.25, 0.3416], ["Cd", "2a", 0.75, 0.25, 0], ["Sb", "2c", 0.25, 0.25, 0.8009]]}}, "values": {"formation_energy_eV_per_atom": -0.508, "energy_above_hull_meV_per_atom": 0, "cohesive_energy_eV_per_atom": 2.16, "band_gap_eV": 0.0, "states_at_fermi_level_per_eV_per_atom": 0.07, "unenhanced_sommerfeld_coefficient_mJ_per_K2_per_mol_of_atoms": 0.16, "density_g_per_cm3": 5.27, "volume_Å3_per_atom": 33.54, "magnetic_order": "none", "formation_energy_with_spin_orbit_eV_per_atom": -0.51, "band_gap_with_spin_orbit_eV": 0.0, "states_at_fermi_level_with_spin_orbit_per_eV_per_atom": 0.05, "dimensions_of_bonding": 3, "is_polar": false, "nearest_neighbours_Å": {"Cd–Sb": 2.97, "Rb–Sb": 3.66}, "neighbours": {"Rb": "5 Sb (4 at 3.66 and 1 at 3.86 Å), 4 Cd at 3.81 Å and 4 Rb at 4.33 Å [1 more Sb at 4.63 Å]", "Cd": "4 Sb at 2.97 Å, 4 Cd at 3.44 Å and 4 Rb at 3.81 Å", "Sb": "4 Cd at 2.97 Å and 5 Rb (4 at 3.66 and 1 at 3.86 Å) [1 more Rb at 4.63 Å]"}, "lowest_mixture_of_other_formulas": [{"formula": "Rb2Cd5Sb4", "space_group": "Cmcm", "share_of_atoms": 0.611, "formation_energy_eV_per_atom": -0.332, "structure_is_by_analogy": true}, {"formula": "Rb4CdSb2", "space_group": "R-3m", "share_of_atoms": 0.389, "formation_energy_eV_per_atom": -0.524, "structure_is_from": "OQMD"}], "energy_above_that_mixture_meV_per_atom": -102}, "notes_on_the_results": {"notes": ["The states at the Fermi level are averaged over about 0.1 eV. Its bands overlap so little that this average may be what gives it most of them, so they and the Sommerfeld coefficient are only rough.", "Another structure of this formula, one built by analogy with a form of NaCdSb, in space group Pnma, lies 6 meV per atom above the crystal.", "The relaxed crystal is itself among the listed phases, one built by analogy with a form of KCdSb.", "No lower state came from starting with parallel spins.", "It has no gap, as the valence and conduction bands overlap, by at least 0.06 eV.", "With spin–orbit coupling it has no gap, as the valence and conduction bands overlap by at least 0.05 eV. Without it there is none, as they overlap by at least 0.06 eV. The two overlaps come from different k-points, so a change in them needn't all be the coupling's.", "Its bands, in r²SCAN+rVV10, touch or overlap only slightly, and that functional can close a real gap."], "on_the_method": {"known_error": "On compounds with a large volume per atom in our tests, it missed measured formation enthalpies by 0.06 eV per atom and volumes by 1.7% on average. Its competing phases and elements may have used any of our builds. Put on one zero, their energies agreed within 0.13 meV per atom in nine of ten, but about one magnetic run in fifty ended in another state."}}, "run_times": {"relaxation_and_ground_state": ["The learned potential PET-MAD, first guess at the structure, which DFT may not use (6 atoms): 23 s on 4 vCPUs (AMD EPYC).", "r²SCAN+rVV10 single point, 5 runs (6 atoms): from 9 s (150 k-points, light settings) to 29 s (150 k-points, spin-polarised, light settings) on 4 vCPUs (Intel Xeon), summing to 1.9 min.", "r²SCAN+rVV10 relaxation (6 atoms, 192 k-points, 5 steps): 23 s on 4 vCPUs (Intel Xeon).", "r²SCAN+rVV10 single point with band energies, 2 runs (6 atoms, 216 k-points): 11 s (bands at 121 k-points) and 13 s (bands at 364 k-points) on 16 vCPUs (Intel Xeon).", "r²SCAN+rVV10 single point with band energies, 2 runs (6 atoms, 216 k-points): 19 s (bands at 6 k-points) and 23 s (bands at 10 k-points) on 4 vCPUs (Intel Xeon).", "r²SCAN+rVV10 single point with density of states (6 atoms, 108 k-points, 864-point k-mesh for the density of states): 22 s on 4 vCPUs (Intel Xeon).", "r²SCAN+rVV10+SOC single point with density of states (6 atoms, 108 k-points, 864-point k-mesh for the density of states): 69 s on 16 vCPUs (Intel Xeon).", "r²SCAN+rVV10+SOC single point with band energies, 2 runs (6 atoms, 108 k-points): 15 s (bands at 11 k-points) and 17 s (with a search for the band edges over many further k-points) on 16 vCPUs (Intel Xeon).", "Together these used 48 vCPU-minutes."]}}